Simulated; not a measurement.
{"formula": "RbTlMoO4", "space_group": "P2_1/m", "property": "relaxed structure and formation energy", "method": {"name": "r²SCAN", "program": "our DFT code", "known_error": "On oxides and halides in our tests, it missed measured formation enthalpies by 0.07 eV per atom and volumes by 1% on average. Its competing phases and elements may have used any of our builds. Put on one zero, their energies agreed within 0.13 meV per atom in nine of ten, but about one magnetic run in fifty ended in another state."}, "notes": ["The values with spin–orbit coupling rest on a further run, with no atom moved. All the others leave it out. In our tests on six compounds, our DFT code and VASP differed by 0.01 eV per atom on average in the coupling's effect on the formation energy.", "The hull is built from a list of measured and predicted phases of these elements, in the same method. Most of those were relaxed by a learned potential and then loosely by DFT, which in a few left the potential's cell as it was.", "In our tests the cohesive energies of 22 transition metals missed by 0.4 eV per atom on average, and a compound carries its elements' errors in proportion.", "Without spin–orbit coupling, which lowers free atoms of Tl, Pb, Bi and Po, the cohesive energy is too high.", "A label such as O1 counts that element's sites, in the structure's order.", "The formation energy is relative to bcc Rb, hcp Tl, bcc Mo and O₂ molecules.", "Our list of phases has no other structure of this formula, so none was compared.", "In a wide-gap oxide of Ti, V, Nb, Ta, Mo or W, the gap in r²SCAN is typically 0 to 15% below the measured edge of absorption, by our tests.", "With spin–orbit coupling a gap in r²SCAN is usually too narrow, so it needn't be nearer the real one than the gap without."], "values": {"formation_energy_eV_per_atom": -1.961, "energy_above_hull_meV_per_atom": 14, "cohesive_energy_eV_per_atom": 4.79, "band_gap_eV": 3.54, "gap_is_direct": false, "least_direct_gap_eV": 3.82, "density_g_per_cm3": 5.26, "volume_Å3_per_atom": 20.29, "magnetic_order": "none", "formation_energy_with_spin_orbit_eV_per_atom": -1.937, "band_gap_with_spin_orbit_eV": 3.42, "least_direct_gap_with_spin_orbit_eV": 3.64, "dimensions_of_bonding": 3, "is_polar": false, "nearest_neighbours_Å": {"Mo–O": 1.75, "Tl–O": 2.59, "Rb–O": 2.85}, "neighbours": {"Rb": "9 O at 2.85 to 3.45 Å", "Tl": "4 O (2 at 2.59 and 2 at 2.74 Å) [TlO₄, all to one side, with angles of 63, 74, 77 and 112°; 1 more O at 3.16 Å]", "Mo": "4 O (1 at 1.75, 1 at 1.76 and 2 at 1.79 Å) [MoO₄ tetrahedron, angles 105 to 111°]", "O1": "1 Mo at 1.76 Å and 3 Rb (1 at 2.95 and 2 at 3.42 Å)", "O2": "1 Mo at 1.75 Å and 4 Rb (1 at 2.86, 1 at 3.07 and 2 at 3.45 Å)", "O3": "1 Mo at 1.79 Å, 2 Tl at 2.59 and 2.74 Å and 1 Rb at 2.85 Å"}, "shortest_distances_of_other_pairs_Å": {"Tl–Mo": 3.42, "Rb–Mo": 3.68, "Tl–Tl": 3.81, "Rb–Rb": 3.88, "Rb–Tl": 3.9}, "lowest_mixture_of_other_formulas": [{"formula": "Rb2MoO4", "space_group": "C2/m", "share_of_atoms": 0.5, "formation_energy_eV_per_atom": -2.275, "structure_is_from": "the Materials Project"}, {"formula": "Tl2MoO4", "space_group": "C2", "share_of_atoms": 0.5, "formation_energy_eV_per_atom": -1.676, "structure_is_from": "the Materials Project"}], "energy_above_that_mixture_meV_per_atom": 14}, "structure": {"cell": {"a": 5.221, "b": 6.072, "c": 9.034, "beta": 97.37}, "sites": [["Rb", "2e", 0.127, 0.25, 0.1215], ["Tl", "2e", 0.7775, 0.25, 0.4783], ["Mo", "2e", 0.4504, 0.25, 0.783], ["O", "2e", 0.1166, 0.25, 0.7938], ["O", "2e", 0.6147, 0.25, 0.9649], ["O", "4f", 0.4634, 0.516, 0.3206]], "relaxed_in": "r²SCAN", "before_relaxation": {"source": "a calculated one from the Alexandria database", "space_group": "P2_1/m", "cell": {"a": 5.494, "b": 6.412, "c": 9.164, "beta": 101.31}, "sites": [["Rb", "2e", 0.1486, 0.25, 0.116], ["Tl", "2e", 0.762, 0.25, 0.4869], ["Mo", "2e", 0.4551, 0.25, 0.784], ["O", "2e", 0.1321, 0.25, 0.7904], ["O", "2e", 0.6305, 0.25, 0.9699], ["O", "4f", 0.4669, 0.5236, 0.3177]]}}, "notes_on_the_results": {"notes": ["DFT reaches this structure both by itself and after a learned potential has taken the relaxation's first steps. No distortion of lower symmetry was looked for, except any that an order of spins or orbitals brings, so the crystal may be unstable against one.", "Through its 4 O, Tl shares edges with 2 Tl and 1 Mo, and corners with 2 Mo. Through its 4 O, Mo shares an edge with 1 Tl, and corners with 2 Tl. That count leaves out Rb.", "No moments survive from a start with parallel spins.", "The band gap is indirect, from the zone-boundary point k = (0, 0, 0.5) to a point near k = (0.5, 0.22, 0). The least direct gap lies at a point near k = (0.2, 0, −0.25). Here k is in the reciprocal axes of the conventional cell."]}, "run_times": {"relaxation_and_ground_state": ["The learned potential PET-MAD, first guess at the structure, which DFT may not use (14 atoms): 13 s on 4 vCPUs (AMD EPYC).", "Our DFT code, r²SCAN single point, 4 runs (14 atoms): from 13 s (24 k-points) to 31 s (126 k-points) on 4 vCPUs (Intel Xeon), summing to 73 s.", "Our DFT code, r²SCAN relaxation (14 atoms, 36 k-points, 6 steps): 9 s on 16 vCPUs (Intel Xeon).", "Our DFT code, r²SCAN relaxation, 2 runs (14 atoms, 24 k-points): 15 s (7 steps) and 15 s (2 steps) on 4 vCPUs (Intel Xeon).", "Our DFT code, r²SCAN single point with band energies (14 atoms, 36 k-points, bands at 98 k-points): 5 s on 16 vCPUs (AMD EPYC).", "Our DFT code, r²SCAN single point with band energies, 2 runs (14 atoms, 36 k-points): 14 s (bands at 15 k-points) and 23 s (bands at 39 k-points) on 4 vCPUs (Intel Xeon).", "Our DFT code, r²SCAN+SOC single point with band energies, 2 runs (14 atoms, 24 k-points): 13 s (bands at 14 k-points) and 13 s (with a search for the band edges over many further k-points) on 16 vCPUs (Intel Xeon).", "Together these used 21 vCPU-minutes."]}}